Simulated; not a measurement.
{"formula": "TiVMnFe", "space_group": "P4mm", "property": "magnetic moments under pressure", "method": {"name": "r²SCAN, from cells of slightly less and more volume with the shape and atoms relaxed, at 0 K", "program": "dft", "known_error": "In our tests of r²SCAN on three strongly magnetic metals, the net moment's fall with pressure was within 12% of the measured one in two of them, but three times too small in YFe₂, and in 29 crystals whose d ln m/d ln V was 1 or more, another meta-GGA found no magnetic order in half, and typically differed by a factor of two in the rest."}, "notes": ["r²SCAN can give V, Cr or Mn moments that are too large, or that the real metal lacks, and may then make it far too soft. In one test, on ten metals in which a third or more of the atoms were of those elements and had at least 1 μB, three bulk moduli were 24 to 43% below the measured ones, and the rest within 18%.", "The remaining notes are on the crystal's structure and ground state.", "r²SCAN puts the magnetic metals Cr, Fe and Co too low in energy beside many of their compounds, so one that has been made can seem unstable, most of all where that element is among its competing phases.", "r²SCAN can give a metal moments that are too large, or that the real one lacks, and can choose the wrong order."], "structure": {"cell": {"a": 2.967, "c": 6.056}, "sites": [["Ti", "1a", 0, 0, 0], ["V", "1a", 0, 0, 0.5046], ["Mn", "1b", 0.5, 0.5, 0.2622], ["Fe", "1b", 0.5, 0.5, 0.7414]], "relaxed_in": "r²SCAN", "starting_structure": "a calculated one from the Alexandria database"}, "values": {"log_moment_slope_with_log_volume": 2.7, "hydrostatic_bulk_modulus_GPa": 86.3}, "ground_state": {"method": "r²SCAN", "program": "dft", "energy_above_hull_meV_per_atom": 61, "magnetic_order": "ferrimagnetic"}, "notes_on_the_results": {"notes": ["With 2% less and more volume (steps of 0.02 in ln V), and the shape and atoms relaxed, in the same magnetic order, the pressure changes by +1.81 and −1.64 GPa, which is a bulk modulus of 86.3 GPa. Each 1% of volume changes a by 0.29% and c by 0.43%.", "The integral of the spin density's size, which is 2.06 μB per atom, changes by −5.63% when squeezed and by +5.16% when stretched, so d ln m/d ln V is 2.70. The net moment changes by −0.093 and +0.099 μB per formula unit."]}, "run_times": {"this_property": ["r²SCAN relaxation in a fixed cell, 5 runs (4 atoms, 3,872 k-points, spin-polarised): from 20 s to 40 s (both of those: 3 steps) on 16 vCPUs, summing to 2.4 min."]}}